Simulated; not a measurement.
{"formula": "SrGaAlTe4", "space_group": "P4/nbm", "property": "phonon spectrum", "method": {"name": "harmonic phonons by finite displacements in r²SCAN+rVV10", "program": "The DFT code for the forces and phonopy 4.13 for the interpolation, with our own scripts for the force constants and sums", "known_error": "In our tests of r²SCAN on insulators without moments, the highest optical frequency at Γ, without any longitudinal shift, was typically 1.3% from the measured one (91 crystals) and the entropy at 298 K 1.2% (62), with nine in ten within about 6 and 4%, but one soft polar mode was 30% too low."}, "notes": ["The force constants are from frozen waves at 6 distinct wavevectors, on a superlattice that is at least 13 Å across.", "The LO–TO splitting is from Born charges and ε∞ found by perturbation theory with r²SCAN.", "The optical frequencies at Γ are without the shift of the longitudinal modes.", "The sums over the modes are given whether or not the crystal survives to each temperature, and leave out anharmonicity and thermal expansion.", "An instability between the calculated wavevectors could be missed, as could a weak one to a uniform strain.", "The Debye temperature is that of a Debye spectrum with the same mean frequency, and can lie far from the usual one, which rests on the sound waves.", "The dispersion's lines are in the reciprocal axes of the conventional cell, and run from Γ up to the wave that doubles the primitive cell. A point with * is interpolated, which is least sure for the lowest branches, and can make a real mode imaginary. At ζ = 0 the longitudinal modes have their shift for that direction.", "The values leave out spin–orbit coupling.", "The remaining notes are on the crystal's structure and ground state.", "Without spin–orbit coupling, a narrow gap in r²SCAN+rVV10 of a compound of Sb, Te, Hg or Tl can be too wide as well as too narrow.", "With spin–orbit coupling a gap in r²SCAN+rVV10 is usually too narrow, so it needn't be nearer the real one than the gap without."], "structure": {"origin_choice": 2, "cell": {"a": 8.263, "c": 6.711}, "sites": [["Sr", "2a", 0.25, 0.25, 0], ["Ga", "2c", 0.75, 0.25, 0], ["Al", "2d", 0.75, 0.25, 0.5], ["Te", "8m", 0.076, 0.924, 0.2503]], "relaxed_in": "r²SCAN+rVV10", "starting_structure": "a calculated one, made by putting other elements into a structure from the Materials Project or the Crystallography Open Database and relaxing it with the learned potential PET-OMat"}, "values": {"has_imaginary_modes": false, "highest_frequency_cm-1": 352, "optical_frequencies_at_gamma_cm-1": [43, 58, 58, 58, 61, 68, 68, 74, 74, 76, 77, 77, 79, 84, 84, 88, 90, 104, 104, 112, 112, 113, 113, 121, 128, 147, 147, 186, 186, 192, 192, 204, 206, 287, 287, 302, 302, 323, 332], "highest_longitudinal_frequency_at_gamma_cm-1": 352, "frequencies_at_zone_boundary_cm-1": {"Z": [34, 34, 51, 55, 55, 58, 58, 64, 65, 65, 71, 71, 72, 74, 74, 79, 82, 83, 86, 86, 94, 99, 108, 108, 115, 115, 132, 136, 143, 146, 190, 190, 190, 190, 216, 228, 293, 293, 294, 294, 324, 350], "X": [35, 35, 37, 37, 50, 50, 58, 58, 68, 68, 70, 70, 76, 76, 76, 76, 86, 86, 95, 95, 102, 102, 113, 113, 114, 114, 128, 128, 147, 147, 189, 189, 190, 190, 205, 205, 293, 293, 302, 302, 327, 327], "M": [37, 37, 47, 47, 48, 48, 57, 57, 60, 60, 70, 70, 72, 72, 83, 83, 88, 88, 100, 100, 101, 101, 111, 111, 112, 112, 129, 129, 148, 148, 186, 186, 190, 190, 205, 205, 288, 288, 300, 300, 328, 328], "A": [38, 38, 48, 48, 56, 56, 59, 59, 62, 62, 70, 70, 76, 76, 78, 78, 83, 83, 96, 96, 99, 99, 109, 109, 110, 110, 134, 134, 144, 144, 187, 187, 191, 191, 220, 220, 292, 292, 298, 298, 331, 331], "R": [45, 45, 51, 51, 52, 52, 62, 62, 64, 64, 66, 66, 72, 72, 78, 78, 84, 84, 91, 91, 96, 96, 111, 111, 111, 111, 134, 134, 144, 144, 190, 190, 190, 190, 220, 220, 294, 294, 295, 295, 332, 332]}, "dispersion_cm-1": {"(ζ, 0, 0)": {"ζ = 0": [0, 0, 0, 43, 58, 58, 58, 61, 68, 68, 74, 74, 76, 77, 79, 79, 84, 84, 88, 90, 104, 104, 111, 113, 113, 121, 127, 128, 147, 147, 186, 189, 192, 192, 204, 206, 287, 301, 302, 302, 323, 332], "ζ = 1/4*": [19, 19, 28, 44, 49, 56, 57, 62, 68, 69, 72, 73, 75, 75, 76, 82, 84, 87, 89, 91, 103, 106, 108, 113, 114, 121, 123, 130, 147, 147, 187, 189, 191, 191, 204, 205, 289, 299, 301, 302, 324, 330], "ζ = 1/2": [35, 35, 37, 37, 50, 50, 58, 58, 68, 68, 70, 70, 76, 76, 76, 76, 86, 86, 95, 95, 102, 102, 113, 113, 114, 114, 128, 128, 147, 147, 189, 189, 190, 190, 205, 205, 293, 293, 302, 302, 327, 327]}, "(ζ, ζ, 0)": {"ζ = 0": [0, 0, 0, 43, 58, 58, 58, 61, 68, 68, 74, 74, 76, 77, 79, 79, 84, 84, 88, 90, 104, 104, 111, 113, 113, 121, 127, 128, 147, 147, 186, 189, 192, 192, 204, 206, 287, 301, 302, 302, 323, 332], "ζ = 1/4*": [19, 27, 42, 47, 49, 50, 53, 63, 64, 68, 69, 73, 73, 74, 80, 83, 84, 88, 90, 94, 102, 108, 112, 112, 112, 116, 125, 130, 147, 147, 186, 190, 190, 191, 205, 205, 288, 296, 301, 301, 325, 330], "ζ = 1/2": [37, 37, 47, 47, 48, 48, 57, 57, 60, 60, 70, 70, 72, 72, 83, 83, 88, 88, 100, 100, 101, 101, 111, 111, 112, 112, 129, 129, 148, 148, 186, 186, 190, 190, 205, 205, 288, 288, 300, 300, 328, 328]}, "(0, 0, ζ)": {"ζ = 0": [0, 0, 0, 43, 58, 58, 58, 61, 68, 68, 74, 74, 77, 77, 79, 79, 84, 84, 88, 90, 104, 104, 111, 111, 113, 113, 121, 128, 147, 147, 186, 186, 192, 192, 204, 227, 287, 287, 302, 302, 323, 352], "ζ = 1/4*": [23, 23, 46, 47, 57, 57, 61, 62, 63, 63, 69, 69, 73, 73, 77, 81, 85, 90, 90, 92, 94, 103, 103, 109, 114, 114, 129, 131, 145, 146, 188, 188, 191, 191, 211, 228, 289, 289, 298, 298, 324, 351], "ζ = 1/2": [34, 34, 51, 55, 55, 58, 58, 64, 65, 65, 71, 71, 72, 74, 74, 79, 82, 83, 86, 86, 94, 99, 108, 108, 115, 115, 132, 136, 143, 146, 190, 190, 190, 190, 216, 228, 293, 293, 294, 294, 324, 350]}}, "density_of_states": {"bin_width_cm-1": 20, "percent_of_modes": [0, 4, 13, 20, 13, 12, 5, 5, 0, 10, 4, 1, 0, 0, 8, 1, 4, 1]}, "mean_frequency_cm-1": 132, "mean_frequency_by_element_cm-1": {"Sr": 88, "Ga": 163, "Al": 276, "Te": 99}, "debye_temperature_of_the_mean_frequency_K": 253, "widest_gap_cm-1": 59, "branch_groups": [{"branches": 28, "range_cm-1": [0, 136], "kinetic_energy_percent": {"Te": 70, "Sr": 21}}, {"branches": 2, "range_cm-1": [142, 149], "kinetic_energy_percent": {"Te": 97}}, {"branches": 4, "range_cm-1": [186, 192], "kinetic_energy_percent": {"Ga": 65, "Te": 30}}, {"branches": 2, "range_cm-1": [204, 228], "kinetic_energy_percent": {"Ga": 74, "Te": 23}}, {"branches": 4, "range_cm-1": [287, 302], "kinetic_energy_percent": {"Al": 82, "Te": 14}}, {"branches": 2, "range_cm-1": [323, 352], "kinetic_energy_percent": {"Al": 89}}], "zero_point_energy_meV_per_atom": 24.5, "vibrational_free_energy_meV_per_atom": {"50 K": 23, "100 K": 16, "200 K": -10, "298 K": -48, "600 K": -209, "1000 K": -481}, "vibrational_entropy_J_per_K_mol_atoms": {"50 K": 7.6, "100 K": 18.1, "200 K": 32.5, "298 K": 41.8, "600 K": 58.8, "1000 K": 71.5}, "isochoric_heat_capacity_J_per_K_mol_atoms": {"50 K": 11.7, "100 K": 18.4, "200 K": 22.7, "298 K": 23.8, "600 K": 24.7, "1000 K": 24.8}, "isochoric_specific_heat_at_298_K_J_per_g_K": 0.24, "mean_on_site_force_constant_N_per_m": {"Sr": 44, "Ga": 128, "Al": 131, "Te": 97}, "rms_displacement_along_one_axis_at_298_K_Å": {"Sr": 0.133, "Ga": 0.114, "Al": 0.113, "Te": 0.114}, "rms_displacement_along_one_axis_at_0_K_Å": {"Sr": 0.05, "Ga": 0.046, "Al": 0.055, "Te": 0.042}, "rms_displacement_by_axis_at_298_K_Å": {"Sr": {"c": 0.149, "perpendicular to c": 0.124}, "Ga": {"c": 0.098, "perpendicular to c": 0.121}, "Al": {"c": 0.094, "perpendicular to c": 0.122}, "Te": {"c": 0.108, "perpendicular to c": 0.117}}}, "ground_state": {"method": "r²SCAN+rVV10", "program": "dft", "energy_above_hull_meV_per_atom": 1, "magnetic_order": "none"}, "notes_on_the_results": {"notes": ["The zone's boundary is listed only where a wave doubles the cell. The softest mode there has 68% of its kinetic energy on Te, 20% on Sr and 12% on Ga, and moves the atoms mostly perpendicular to c. Sr moves furthest."]}, "run_times": {"this_property": ["r²SCAN+rVV10 single point (14 atoms, 64 k-points): 27 s on 4 vCPUs (AMD EPYC).", "r²SCAN+rVV10 single point, 35 runs: from 13 s (14 atoms, 64 k-points) to 45 s (28 atoms, 32 k-points) on 16 vCPUs, summing to 17 min.", "r²SCAN DFPT permittivity and Born charges with their ground state (14 atoms, 54 k-points, 250-point k-mesh for the density and further k-points of its own for the field's response): 87 s on 16 vCPUs (AMD EPYC).", "phonopy, phonon spectrum and thermal properties from given force constants (14 atoms): 3 s on 4 vCPUs (Intel Xeon).", "phonopy, phonon density of states from given force constants (14 atoms): 1 s on 4 vCPUs (Intel Xeon).", "phonopy, phonon dispersion from given force constants (14 atoms): 2 s on 4 vCPUs (Intel Xeon).", "Together these used 4.9 vCPU-hours."]}}